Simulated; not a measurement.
{"material": "amorphous SiO₂/largely crystalline HfO₂ with an oxide layer of 75% Sn and 25% Mg", "family": "dipole layers between amorphous silica and largely crystalline hafnia", "design": {"dopant": "Sn", "codopant": "Mg", "share": 25}, "added_cations_1e14_per_cm2": {"Mg": 1.81, "Sn": 5.44}, "method": "Learned potentials made this structure. NEP89 quenched the two films, and PET-MAD relaxed them, and then, with every mass set to 25 u, melted the middle of the stack at 5000 K, held it at 3200 K for 4.5 ps, cooled it to 1400 K in 9 ps and then to 100 K, and relaxed it. r²SCAN at 500 eV (PAW, Γ point, dipole correction) then relaxed it for up to 12 steps, towards 0.12 eV/Å. Atoms tagged 0 stayed where the potentials put them, and those tagged 2 moved as one body. The undoped stacks' and crystalline oxides' values were calculated beforehand in the DFT code, with the same PAW files. A threshold shift is the vacuum step of a blank, which is the same stack with a layer of HfO₂, less this stack's.", "check_against_measurements": "This method missed its check: for six elements, differences between mean shifts were 0.32 V off, where 0.25 was allowed and predicting no change gives 0.44. That supports a large change's direction, and not its size. The other quantities are unchecked. No measured shift was compared for Sn.", "limits": "There is no silicon channel, gate metal or fixed charge, and the layer was put at the interface by hand. The potentials have no explicit long-range electrostatics. PET-MAD's energies favour large dipoles more than r²SCAN's do, so it probably exaggerates differences between layers. The slab's free faces can set its gap. The melt's height is fixed by an assumed volume for each oxide, which the added thickness mostly repeats.", "note": "This is one small glass. Its step scatters from glass to glass by 0.6 to 1.2 V, depending on the layer, so only the mean of many is a prediction. A state's shares are as the DFT code divides it among the atoms, and another division would give other shares.", "zero_of_the_shifts": "The blank only adds HfO₂ to HfO₂, which should shift nothing, yet its vacuum step lies 0.26 ± 0.05 V from that of the stack with no layer, for an unknown cause. So the zero of these shifts is unsure by about that much, and those from the blank were mostly more negative than the measured ones. This layer's mean shift is negative from the blank and positive from the stack with no layer, so the calculation doesn't show which way it moves a threshold.", "threshold_shift_of_all_cells_V": {"mean": -0.098, "standard_error": 0.077, "cells": 116, "mean_from_the_stack_with_no_layer": 0.179}, "r2SCAN": {"vacuum_step_hafnia_less_silica_eV": -2.247, "slab_gap_eV": 3.072, "highest_filled_state_shares": {"O": 0.95, "Si": 0.03, "Hf": 0.0, "Sn": 0.0, "Mg": 0.01}, "lowest_empty_state_shares": {"O": 0.59, "Si": 0.02, "Hf": 0.08, "Sn": 0.3, "Mg": 0.01}, "threshold_shift_V": 0.244, "largest_force_left_eV_per_angstrom": 0.049, "dopants": {"Mg": {"effective_coordination_number": 4.25, "oxygen_bond_angstrom": 2.028, "share_of_its_oxygens_on_Si": 0.5, "share_of_its_oxygens_on_Hf": 0.3}, "Sn": {"effective_coordination_number": 5.24, "oxygen_bond_angstrom": 2.04, "share_of_its_oxygens_on_Si": 0.41, "share_of_its_oxygens_on_Hf": 0.66}}, "Si_O_Si_bridges": 42, "oxygens_on_one_Si": 13, "O_O_bonds": 0}, "structure_from_the_learned_potentials": {"cell_angstrom": [10.5, 10.5, 30.0], "elements": "O O Si O Si Si Si O O O O Si O O O O O O O Si O Si O Si O Si Si O O Si O Si O O O O O Si O O Si O Si Si O O Si O O O O Si Si O O O Si O Si O O O O O O O O Si O Si Si O Hf O O Hf O Hf O O Hf O Hf O O O O O Hf Hf O O Hf O O O O Hf O O Hf O O O O O O O Hf Hf O O O O Hf O Hf O Hf Hf O O Hf Hf Hf O O Hf O O Hf O Hf O O O O Hf O Hf O O O O Sn O O O Sn Mg Sn Sn O Sn O O O O O Sn O O O Mg O O", "tags": "0111000110110110100101010110110110111100010001011111101100011000100111012211111112222121122112112121121111221221212222211222112122222111221121211111111111111111111111", "positions_angstrom": [[1.367, 3.552, 9.406], [2.787, 4.894, 11.216], [6.924, 4.851, 9.951], [5.037, 0.49, 17.042], [2.68, 0.043, 7.611], [1.785, 3.06, 7.91], [7.221, 2.867, 6.295], [2.165, 8.54, 13.448], [8.782, 8.344, 10.851], [1.906, 1.447, 7.843], [4.622, 9.429, 13.467], [3.322, 9.249, 12.524], [5.672, 4.278, 8.998], [0.03, 9.756, 15.6], [4.466, 6.649, 12.623], [3.459, 10.0, 8.957], [3.981, 1.803, 13.902], [0.466, 3.497, 6.985], [2.461, 7.602, 8.937], [4.804, 3.202, 14.333], [6.526, 1.433, 5.894], [1.121, 7.307, 13.303], [8.234, 2.994, 7.647], [7.442, 9.257, 10.894], [9.153, 5.465, 6.917], [6.065, 6.849, 12.225], [8.966, 0.73, 12.417], [6.089, 9.77, 7.128], [7.633, 0.099, 11.751], [3.021, 8.229, 17.069], [8.081, 5.749, 9.236], [10.284, 8.861, 11.124], [0.062, 4.398, 11.37], [5.876, 3.805, 6.508], [1.404, 1.011, 17.093], [0.47, 7.578, 11.842], [6.17, 5.747, 11.035], [1.555, 3.836, 11.011], [10.291, 7.312, 8.23], [7.688, 7.738, 7.706], [4.943, 3.433, 7.819], [8.535, 1.115, 13.915], [8.811, 6.591, 8.038], [9.366, 3.856, 6.765], [3.839, 0.305, 6.464], [3.592, 8.536, 11.095], [5.399, 0.698, 6.86], [1.938, 2.64, 12.103], [3.944, 4.296, 13.548], [6.285, 8.312, 11.48], [1.582, 1.081, 14.368], [3.358, 5.473, 12.647], [9.156, 3.673, 11.772], [5.242, 8.067, 8.918], [7.863, 3.813, 10.798], [8.296, 4.807, 15.971], [3.756, 8.474, 9.489], [8.5, 3.417, 5.376], [6.584, 8.789, 8.295], [2.774, 0.231, 12.158], [1.986, 5.964, 13.366], [1.533, 9.385, 7.315], [3.312, 3.668, 7.608], [7.314, 9.8, 9.344], [3.459, 7.239, 18.463], [0.505, 9.265, 9.708], [5.182, 1.82, 8.05], [1.414, 0.149, 15.68], [9.486, 2.091, 11.738], [2.544, 1.51, 13.103], [1.046, 8.33, 8.494], [10.164, 10.127, 12.158], [8.434, 9.65, 23.09], [4.936, 0.586, 24.617], [5.017, 6.927, 20.573], [1.317, 0.004, 19.049], [10.151, 1.487, 18.933], [6.928, 8.572, 17.086], [10.094, 9.398, 19.271], [4.891, 9.408, 20.982], [9.98, 3.066, 20.484], [10.181, 5.518, 22.809], [1.429, 4.399, 23.094], [3.184, 0.262, 22.806], [3.182, 5.51, 22.799], [1.506, 4.095, 17.404], [10.184, 0.268, 22.798], [6.614, 6.675, 18.31], [1.829, 5.838, 18.243], [6.683, 6.986, 24.191], [1.431, 0.584, 24.618], [3.328, 4.73, 19.158], [4.944, 0.352, 19.397], [1.429, 3.026, 24.568], [6.775, 9.549, 15.376], [10.339, 6.431, 17.87], [4.928, 3.028, 24.572], [8.415, 5.557, 17.793], [3.181, 2.984, 22.612], [4.994, 1.634, 20.95], [6.71, 2.821, 20.543], [8.43, 5.838, 24.624], [2.752, 9.652, 15.85], [1.324, 3.96, 20.905], [1.44, 6.843, 20.112], [3.281, 9.746, 19.032], [10.182, 8.241, 22.611], [6.682, 8.239, 22.608], [6.812, 7.953, 20.524], [10.183, 6.988, 24.196], [4.932, 5.837, 24.613], [8.462, 1.658, 20.79], [10.184, 2.992, 22.61], [8.362, 4.172, 20.991], [3.183, 6.983, 24.187], [3.182, 8.236, 22.603], [10.184, 1.734, 24.192], [6.684, 0.267, 22.8], [6.683, 1.732, 24.196], [3.246, 2.995, 20.418], [1.992, 1.496, 20.15], [8.434, 0.585, 24.618], [1.432, 9.65, 23.09], [3.183, 1.733, 24.196], [10.267, 7.879, 20.535], [7.304, 1.984, 16.284], [8.432, 8.28, 24.564], [3.237, 8.179, 20.414], [4.932, 8.278, 24.561], [8.434, 3.026, 24.566], [4.932, 4.395, 23.093], [6.683, 5.514, 22.802], [8.433, 4.402, 23.096], [4.19, 2.231, 18.699], [8.499, 7.402, 16.527], [8.531, 6.927, 20.129], [1.435, 8.278, 24.562], [4.934, 9.649, 23.09], [5.124, 4.208, 20.917], [8.423, 0.165, 19.35], [1.435, 5.837, 24.62], [1.504, 9.314, 20.93], [6.678, 2.988, 22.615], [2.127, 6.939, 16.401], [5.674, 2.433, 17.296], [8.326, 9.99, 17.438], [6.525, 9.312, 19.039], [6.741, 1.418, 18.972], [5.148, 5.479, 19.204], [8.588, 6.061, 14.312], [8.105, 3.036, 14.786], [4.812, 9.975, 15.317], [9.791, 2.246, 15.702], [0.159, 2.73, 17.33], [6.329, 3.146, 13.864], [4.678, 3.449, 15.934], [8.275, 9.407, 20.997], [1.493, 8.776, 17.739], [8.884, 4.219, 13.313], [0.076, 7.867, 16.397], [9.48, 3.961, 18.6], [7.05, 6.677, 13.443], [4.654, 8.348, 16.6], [8.472, 0.336, 15.698], [10.42, 7.145, 14.448], [6.478, 4.036, 18.572]]}, "structure_after_r2SCAN": {"cell_angstrom": [10.5, 10.5, 30.0], "elements": "O O Si O Si Si Si O O O O Si O O O O O O O Si O Si O Si O Si Si O O Si O Si O O O O O Si O O Si O Si Si O O Si O O O O Si Si O O O Si O Si O O O O O O O O Si O Si Si O Hf O O Hf O Hf O O Hf O Hf O O O O O Hf Hf O O Hf O O O O Hf O O Hf O O O O O O O Hf Hf O O O O Hf O Hf O Hf Hf O O Hf Hf Hf O O Hf O O Hf O Hf O O O O Hf O Hf O O O O Sn O O O Sn Mg Sn Sn O Sn O O O O O Sn O O O Mg O O", "tags": "0111000110110110100101010110110110111100010001011111101100011000100111012211111112222121122112112121121111221221212222211222112122222111221121211111111111111111111111", "positions_angstrom": [[1.367, 3.552, 9.406], [2.766, 5.039, 11.141], [6.902, 4.884, 9.942], [5.111, 0.622, 16.881], [2.68, 0.043, 7.611], [1.785, 3.06, 7.91], [7.221, 2.867, 6.295], [2.152, 8.662, 13.386], [8.772, 8.38, 10.89], [1.906, 1.447, 7.843], [4.632, 9.521, 13.359], [3.312, 9.351, 12.453], [5.672, 4.278, 8.998], [0.088, 9.871, 15.487], [4.482, 6.732, 12.608], [3.459, 10.0, 8.957], [4.033, 1.873, 13.819], [0.466, 3.497, 6.985], [2.461, 7.602, 8.937], [4.857, 3.292, 14.193], [6.526, 1.433, 5.894], [1.158, 7.388, 13.248], [8.234, 2.994, 7.647], [7.444, 9.309, 10.893], [9.153, 5.465, 6.917], [6.071, 6.918, 12.191], [9.004, 0.826, 12.312], [6.089, 9.77, 7.128], [7.658, 0.181, 11.693], [3.088, 8.351, 16.896], [8.081, 5.749, 9.236], [10.277, 8.9, 11.113], [0.065, 4.52, 11.291], [5.876, 3.805, 6.508], [1.476, 1.139, 16.94], [0.481, 7.613, 11.804], [6.151, 5.82, 10.995], [1.56, 3.948, 10.967], [10.291, 7.312, 8.23], [7.688, 7.738, 7.706], [4.943, 3.433, 7.819], [8.573, 1.25, 13.796], [8.811, 6.591, 8.038], [9.366, 3.856, 6.765], [3.839, 0.305, 6.464], [3.566, 8.553, 11.082], [5.399, 0.698, 6.86], [1.965, 2.772, 12.06], [3.977, 4.343, 13.387], [6.27, 8.39, 11.474], [1.619, 1.191, 14.246], [3.371, 5.569, 12.574], [9.183, 3.756, 11.69], [5.242, 8.067, 8.918], [7.835, 3.855, 10.799], [8.338, 4.919, 15.859], [3.756, 8.474, 9.489], [8.5, 3.417, 5.376], [6.584, 8.789, 8.295], [2.798, 0.336, 12.052], [2.029, 6.053, 13.349], [1.533, 9.385, 7.315], [3.312, 3.668, 7.608], [7.314, 9.8, 9.344], [3.539, 7.336, 18.277], [0.505, 9.265, 9.708], [5.182, 1.82, 8.05], [1.471, 0.258, 15.547], [9.538, 2.177, 11.622], [2.591, 1.617, 13.0], [1.046, 8.33, 8.494], [10.184, 10.197, 12.108], [8.504, 9.752, 22.879], [5.006, 0.688, 24.406], [5.072, 7.034, 20.402], [1.387, 0.114, 18.865], [10.221, 1.6, 18.753], [6.974, 8.697, 16.899], [10.157, 9.514, 19.063], [4.957, 9.518, 20.774], [10.049, 3.173, 20.281], [10.251, 5.62, 22.597], [1.499, 4.501, 22.883], [3.254, 0.364, 22.594], [3.252, 5.612, 22.588], [1.58, 4.217, 17.194], [10.254, 0.369, 22.586], [6.639, 6.803, 18.13], [1.889, 5.95, 18.05], [6.753, 7.088, 23.979], [1.501, 0.686, 24.407], [3.38, 4.854, 18.979], [5.012, 0.459, 19.202], [1.499, 3.128, 24.357], [6.829, 9.685, 15.199], [10.4, 6.541, 17.726], [4.998, 3.13, 24.361], [8.456, 5.681, 17.67], [3.251, 3.086, 22.401], [5.068, 1.746, 20.755], [6.78, 2.938, 20.34], [8.5, 5.94, 24.413], [2.818, 9.782, 15.729], [1.39, 4.074, 20.688], [1.513, 6.96, 19.93], [3.356, 9.848, 18.817], [10.252, 8.343, 22.4], [6.752, 8.341, 22.396], [6.863, 8.062, 20.316], [10.253, 7.09, 23.985], [5.003, 5.938, 24.402], [8.523, 1.77, 20.602], [10.254, 3.093, 22.399], [8.432, 4.288, 20.785], [3.253, 7.085, 23.976], [3.253, 8.337, 22.392], [10.254, 1.836, 23.981], [6.754, 0.369, 22.589], [6.754, 1.834, 23.984], [3.31, 3.107, 20.219], [2.076, 1.596, 19.967], [8.504, 0.686, 24.407], [1.502, 9.751, 22.878], [3.253, 1.835, 23.985], [10.329, 7.992, 20.319], [7.373, 2.102, 16.16], [8.502, 8.382, 24.352], [3.298, 8.284, 20.215], [5.002, 8.38, 24.35], [8.505, 3.128, 24.355], [5.002, 4.497, 22.882], [6.754, 5.616, 22.591], [8.503, 4.503, 22.884], [4.263, 2.37, 18.516], [8.559, 7.521, 16.404], [8.588, 7.041, 19.88], [1.505, 8.38, 24.351], [5.004, 9.751, 22.878], [5.191, 4.33, 20.711], [8.492, 0.28, 19.162], [1.505, 5.939, 24.408], [1.565, 9.421, 20.723], [6.748, 3.09, 22.404], [2.189, 7.069, 16.226], [5.738, 2.57, 17.13], [8.376, 10.099, 17.264], [6.576, 9.433, 18.85], [6.808, 1.537, 18.787], [5.189, 5.608, 19.01], [8.642, 6.165, 14.218], [8.157, 3.154, 14.666], [4.867, 10.127, 15.168], [9.858, 2.372, 15.547], [0.23, 2.861, 17.156], [6.381, 3.219, 13.732], [4.739, 3.593, 15.786], [8.351, 9.495, 20.787], [1.556, 8.873, 17.594], [8.941, 4.324, 13.225], [0.125, 7.994, 16.28], [9.556, 4.075, 18.421], [7.065, 6.743, 13.401], [4.718, 8.475, 16.431], [8.54, 0.454, 15.544], [10.451, 7.244, 14.378], [6.56, 4.184, 18.395]]}, "run_times": ["melt and quench of 2 cells with the learned potential PET-MAD, 64 runs (166 atoms): 2,126 to 6,181 s each on 4 vCPUs (AMD EPYC, Intel Xeon).", "r²SCAN relaxation, 127 runs (166 atoms): 137 to 1,280 s each on 16 vCPUs (AMD EPYC, Intel Xeon).", "HSE06 single point, 4 runs (166 atoms): 487 to 764 s each on 16 vCPUs (AMD EPYC, Intel Xeon)."]}